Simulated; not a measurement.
{"formula": "Ba2InRuO6", "space_group": "Fm-3m", "property": "Mössbauer parameters", "of": {"nucleus": "99Ru"}, "method": {"name": "r²SCAN", "program": "dft", "known_error": "In our tests its isomer shifts missed 11 measured ones by 0.06 mm/s on average, of a range of 1.9."}, "notes": ["The parameters are for atoms at rest. Velocities are for the γ ray of 89.4 keV. The coupling is eQVzz, for the excited level's tabulated quadrupole moment Q of +231 mb (Stone, IAEA, INDC(NDS)-0833, 2021).", "The hyperfine field rests on the calculated magnetic order, leaves out its orbital and dipolar parts, which can be as large, and isn't given as a value. In our tests on two oxides, with parallel spins, it was 0.9 and 2.9 times the measured one.", "The isomer shift is against Ru metal, from the density at the nucleus by a straight line that is fitted to the measured shifts of 11 sites. Four of those are complex ions, which we calculated in salts of our own choice. We haven't compared this nucleus's calculated couplings with measured ones.", "Spin–orbit coupling is left out, which can move the gradients at and beside In. In our tests it moved some heavy elements' by next to nothing, and Bi's in Bi₂Se₃ by over half.", "The gradients are those of the magnetic state, whose order, uneven filling of the orbitals or slight distortion can give a site a gradient or an asymmetry that the structure's symmetry forbids.", "The gradient at Ru depends on how its open d shell is filled, which spin–orbit coupling, left out here, can change. In our tests on four salts of Fe with nearly degenerate d orbitals, the splittings were mostly 1.6 to 3 times too large.", "The remaining notes are on the crystal's structure and ground state.", "r²SCAN can choose the wrong magnetic order, or give one to a crystal that really has none."], "caution": "The crystal's structure or ground state is in some doubt; see the notes after the results.", "values": {"sites": {"Ru": {"isomer_shift_mm_per_s": 0.01, "quadrupole_coupling_mm_per_s": 0.0, "Vzz_1e21_V_per_m2": -0.011, "asymmetry": 0, "Vzz_axis": "along ⟨100⟩ (towards a neighbouring O)", "contact_hyperfine_field_T": null}}}, "structure": {"cell": {"a": 8.216}, "sites": [["Ba", "8c", 0.25, 0.25, 0.25], ["In", "4a", 0, 0, 0], ["Ru", "4b", 0.5, 0.5, 0.5], ["O", "24e", 0.2614, 0, 0]], "relaxed_in": "r²SCAN", "starting_structure": "a calculated one from the Alexandria database"}, "ground_state": {"method": "r²SCAN", "program": "dft", "energy_above_hull_meV_per_atom": 0, "magnetic_order": "antiferromagnetic"}, "notes_on_the_results": {"notes": ["At Ru the calculation gives a contact hyperfine field of size 49.1 T.", "By Löwdin's projections, Ru's d orbitals hold 5.96 electrons, and dxy + dx²−y² − (dxz + dyz)/2 − dz² is 0.00, with z along the axis of Vzz. These counts move charge from anions to cations, so they compare only between sites with like neighbours, and to about 0.03 electron. A positive imbalance makes Vzz more positive, but uneven p orbitals, which aren't counted, often outweigh it.", "The structure's symmetry would allow no gradient at Ru, but the magnetic order, or a distortion too slight to be shown, breaks that symmetry.", "The remaining notes are on the crystal's structure and ground state.", "Without a U, the gap in r²SCAN of a compound with moments on an open d shell can be several times too narrow.", "The ground state leaves out spin–orbit coupling, which is strong on Ru, and can change or remove the moments, and with them the order and any gap."]}, "run_times": {"this_property": ["r²SCAN single point with electric field gradients (20 atoms, 150 k-points, spin-polarised): 23 s on 16 vCPUs (AMD EPYC).", "r²SCAN single point (20 atoms, 150 k-points, spin-polarised): 20 s on 16 vCPUs (AMD EPYC).", "Together these used 11 vCPU-minutes."]}}